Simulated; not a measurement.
{"formula": "Ni(NO3)3", "space_group": "Ima2", "property": "band gap", "method": {"name": "HSE06, without phonons or spin–orbit coupling", "program": "dft"}, "notes": ["HSE06 exaggerates a metal's splitting of the spins, and can make a half-metal of one that really has no such gap, or no moments.", "The calculation keeps the crystal's symmetry, so it could miss a gap that needs orbitals or charges to order, or atoms to pair.", "The remaining notes are on the crystal's structure and ground state.", "r²SCAN+U can choose the wrong magnetic order, or give one to a crystal that really has none."], "caution": "Some of these results are doubtful; see the notes after them.", "structure": {"cell": {"a": 11.747, "b": 8.186, "c": 8.562}, "sites": [["Ni", "4a", 0, 0, 0], ["N", "4b", 0.25, 0.0018, 0.0025], ["N", "8c", 0.0023, 0.7234, 0.2304], ["O", "4b", 0.25, 0.6445, 0.5151], ["O", "8c", 0.0449, 0.6445, 0.6807], ["O", "8c", 0.0471, 0.6792, 0.3593], ["O", "8c", 0.0711, 0.1472, 0.6645], ["O", "8c", 0.1598, 0.0878, 0.9957]], "relaxed_in": "r²SCAN+U (U = 2.4 eV on Ni)", "starting_structure": "a calculated one from the Alexandria database"}, "values": {"band_gap_eV": 0.0, "gap_of_one_spin_eV": 4.85, "sizes_of_the_largest_moments_within_atomic_spheres_μB": {"Ni": 1.48}}, "ground_state": {"method": "r²SCAN+U", "program": "dft", "energy_above_hull_meV_per_atom": 51, "band_gap_eV": 0.0, "magnetic_order": "ferromagnetic"}, "notes_on_the_results": {"notes": ["The valence and conduction bands overlap, by at least 0.12 eV.", "It is a half-metal in HSE06: the minority spin has a gap of 4.85 eV, with the Fermi level about 1.1 eV above the gap's lower edge.", "In r²SCAN+U it is a half-metal too.", "The remaining notes are on the crystal's structure and ground state.", "The crystal's relaxation began in space group Cc with 26 atoms in the primitive cell, and ended within 0.03 Å of the higher symmetry of space group Ima2.", "The crystal comes out as a metal with its U, which suits insulators: a U favours moments, and an order of charges or orbitals that would open a gap can be missed."], "on_the_method": {"known_error": "In our tests HSE06 and r²SCAN disagreed on which magnets are half-metals, as on Co₂MnSi and Co₂FeSi, and we have no test of one spin's gap against measurement."}}, "run_times": {"this_property": ["HSE06 single point with band energies, 2 runs (26 atoms, 48 k-points, bands at 10 k-points, spin-polarised): 10 to 17 min each on 32 vCPUs (Intel Xeon).", "PBEsol+U single point, 2 runs (26 atoms, 9 k-points, spin-polarised): 23 to 25 s each on 4 vCPUs (AMD EPYC).", "PBEsol+U search for the lowest filling of the orbitals (26 atoms, 9 k-points, spin-polarised, light settings): 19 s on 4 vCPUs (AMD EPYC).", "Together these used 15 vCPU-hours."]}}